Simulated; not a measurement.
{"formula": "InVF6", "space_group": "R-3", "property": "band gap", "method": {"name": "HSE06, without phonons or spin–orbit coupling", "program": "dft", "known_error": "In our tests on 44 magnetic insulators of 3d metals, HSE06 missed the measured gap, mostly an edge of absorption, by 0.7 eV on average, and was usually too wide."}, "notes": ["The least direct gap is taken within one spin.", "Excitations within a partly filled d shell can absorb light far below this gap.", "HSE06 with spin–orbit coupling isn't set up here for magnets.", "Spin–orbit coupling, which is left out, may change this gap.", "Coordinates of k are in the reciprocal axes of the conventional cell.", "The remaining notes are on the crystal's structure and ground state.", "r²SCAN+U can choose the wrong magnetic order, or give one to a crystal that really has none."], "caution": "The crystal's structure or ground state is in some doubt; see the notes after the results.", "values": {"band_gap_eV": 3.73, "gap_type": "indirect", "valence_top_at": "zone-boundary point k = (0, 0.5, 1)", "conduction_bottom_at": "zone-boundary point k = (0.5, 0, 0.5)", "least_direct_gap_eV": 3.77, "least_direct_gap_at": "Γ", "band_gap_with_spin_orbit_eV": null, "sizes_of_the_largest_moments_within_atomic_spheres_μB": {"V": 1.55}}, "structure": {"cell": {"a": 5.184, "c": 13.989}, "sites": [["In", "3a", 0, 0, 0], ["V", "3b", 0, 0, 0.5], ["F", "18f", 0.0454, 0.3475, 0.0859]], "relaxed_in": "r²SCAN+U (U = 1 eV on V)", "starting_structure": "a calculated one from the Open Quantum Materials Database"}, "ground_state": {"method": "r²SCAN+U", "program": "dft", "energy_above_hull_meV_per_atom": 1, "band_gap_eV": 1.88, "magnetic_order": "ferromagnetic", "kind_of_order_is_decided_in_this_method": false}, "notes_on_the_results": {"notes": ["Both edges belong to the majority spin.", "The remaining notes are on the crystal's structure and ground state.", "The magnetic order is undecided, since the lowest states are too close to rank with confidence."]}, "run_times": {"this_property": ["HSE06 single point (8 atoms, 4×4×4 k-mesh, spin-polarised): 12 s on 16 vCPUs (AMD EPYC)."]}}